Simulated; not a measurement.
{"step": "Al(CH3)3* → Al(CH3)2* + CH3*", "covered_by": "N(CH3)2*, 5 in the cell, or 3.6 a nm²", "face": "Al₃Ti(110)", "about": "Part of a network of reactions for the thermal atomic layer deposition of Al3Ti on itself. The slab was cut from the crystal at rev-vdW-DF2's lattice (a = 3.833, c = 8.610 Å), and is 8.1 Å thick, with its lowest 57% of atoms held and Al outermost. In rev-vdW-DF2 it had the lowest surface energy of 23 endings of 9 low-index faces that aren't polar, each in its smallest cell, at chemical potentials midway between those of the film's equilibria with its two neighbouring solids. In rev-vdW-DF2's tests of this slab with Cl, CO and an adatom, a finer k-mesh than the energies' moved an energy of adsorption by up to 0.03 eV (1.9%), a wider cell (where the site was the same) by 0.007 eV (0.5%), and more held layers by 0.07 eV (4.5%), where the percentages are of those energies' mean size.", "method": "Plane-wave PAW DFT in our DFT code. rev-vdW-DF2 made the structures and vibrations, from starts that learned potentials proposed, and r²SCAN+rVV10, optB88-vdW and RPBE are single points on those structures. optB88-vdW is close kin to rev-vdW-DF2, so their agreement shows little. RPBE has no dispersion, so it binds large fragments too weakly, to the slab and to each other. A star marks what is adsorbed. Energies are electronic, with no zero-point energy unless they say so. PET-MAD ran with D3 dispersion. The slab is Al66Ti18, with its lowest 48 atoms held, in a cell of 1.40 nm² by 27.5 Å, with a dipole correction. Its k-mesh is 2×2 shifted for structures and 3×3 shifted for energies, which are extrapolated from a Gaussian smearing of 0.2 eV. Each energy had a search for lower electronic states. rev-vdW-DF2's also tested for a magnet, and the other methods have spin only where it found one. In a bond or a structure the slab's atoms are marked (s) and the layer's (l), and z is from the slab's highest atom under the layer alone. Atoms count as bonded within 1.22 times the sum of their covalent radii plus 0.1 Å, and hollows of different stacking aren't told apart. Wavenumbers are with the slab held still, so by the reduced mass the stretch of a bond to one of its atoms is too low, by up to about half where that atom is much the lighter. The layer is held still too, so the stretch of a heavy atom's bond to one of its light atoms can be several times too low. The layer's copies are spectators, and whatever the equation names is added to them. Every structure has that same count, which stay whole on the slab but are arranged anew, and its energy is taken against the layer alone, as its own search arranged it, which needn't be the lowest way. What is added can squeeze the spectators into the rest of a small cell, which can cost more than on a wide face at this coverage. Only a metal atom that is added, bare or in a complex, may bond to spectators, and not if one of its ligands is their like. Any other bond to one counts as another species, and so as another step. Whether such a layer would form, or last at a process's temperature, isn't tested here. Each reactant and product is at its lowest found, in a cell of its own with the whole layer. But Al(CH3)3* was sought by landing the free molecule, so a lower form may lie behind a barrier. A path may pass through such a form, and the values still count from the given one.", "the_layer_alone_in_rev-vdW-DF2": {"copies_by_their_bonds": {"N to 2 Al": 5}}, "search": "The learned potential PET-MAD began 18 scans and 40 guesses with the bonds half made, tried tops in 64 further arrangements of the spectators, and refined the lowest. DFT tried 2 of its lowest paths, and a lower one may exist. Moves between sites, of the spectators too, are taken to be faster than the step.", "known_errors": ["Against 15 barriers of small molecules on Ru, Rh, Ir and NiAl, derived from measurements (three are those of functionals that match molecular beams, one of them RPBE), the mean absolute error was 0.41 eV (46% of the mean size) in rev-vdW-DF2, 0.50 (55%) in r²SCAN+rVV10, 0.35 (39%) in optB88-vdW and 0.16 (18%) in RPBE. On average rev-vdW-DF2 put the 7 from the gas 0.56 eV (77%) too low, the 5 splittings on the surface 0.29 eV (31%) too low and the 3 recombinations 0.28 eV (22%) too high. In rev-vdW-DF2, 29 differences between them of over 0.2 eV (0.87 on average) were 58% off, and 86% had the right sign. So rev-vdW-DF2 missed our pass mark (0.2 eV and 25%, with differences under 50% off and 85% right in sign). RPBE met it. Trends between faces are barely tested. No measured case had a halogen, a precursor or a large ligand, or was on Mo or a silicide.", "In all 26 whole reactions that were checked against tabulated enthalpies (of metal halides, carbonyls and RuO₄), all four methods put the way from the gaseous precursor to the film too far uphill, by a mean 1.6 to 1.9 eV a molecule (47% to 57% of the mean size). Their spread doesn't show this error, and how it's shared among the steps is unknown.", "That check is of clean faces. Among spectators only two values were checked, water's binding among O on Ru and CO's barrier to burning among O on Rh (with 0.44 of a layer, against the measured 0.5), and the mean absolute error was 0.18 eV (20% of the mean size) in rev-vdW-DF2, 0.33 (37%) in r²SCAN+rVV10, 0.18 (21%) in optB88-vdW and 0.27 (30%) in RPBE. These are too few for a pass.", "A lower arrangement may exist. A fragment that is no step's reactant has seldom had such a start.", "Of 161 random states and tops on covered faces, a search twice as long from another seed found one lower by over 0.1 eV for 29 (18%), by 1.12 eV at most, and only a higher one for 25. It found one for 1 of the 2 that had none.", "In 14 random cases with no spin in the narrower cells, VASP's r²SCAN+rVV10 gave the saddles' heights over their two ends within 0.008 eV of this program's on average (1.0% of their mean size), and 0.04 eV at worst."], "outcome": "On the lowest proposed path DFT found no saddle, and its start relaxed straight to the products. The top is no stationary point: DFT relaxed it with its reacting coordinates held where PET-MAD's path was highest, and with springs on any other bond within the adsorbate that was about to part.", "top_above_the_reactants_eV": {"covered": {"rev-vdW-DF2": 1.0, "r²SCAN+rVV10": 0.95, "optB88-vdW": 1.05, "RPBE": 1.67, "range": "0.72 eV, 62% of their mean size (0.10 eV without RPBE)"}}, "top_above_the_free_molecule_eV": {"covered": {"rev-vdW-DF2": 0.49, "r²SCAN+rVV10": 0.4, "optB88-vdW": 0.37, "RPBE": 1.93, "range": "1.56 eV, 196% of their mean size (0.12 eV without RPBE)", "signs": "agree"}}, "top_above_the_products_eV": {"covered": {"rev-vdW-DF2": 1.14, "r²SCAN+rVV10": 1.21, "optB88-vdW": 1.12, "RPBE": 1.16, "range": "0.09 eV, 8% of their mean size (0.09 eV without RPBE)"}}, "reaction_energy_eV": {"covered": {"rev-vdW-DF2": -0.13, "r²SCAN+rVV10": -0.26, "optB88-vdW": -0.07, "RPBE": 0.51, "range": "0.77 eV, 318% of their mean size (0.19 eV without RPBE)", "signs": "differ, but only by RPBE's"}, "clean": {"rev-vdW-DF2": -0.08, "r²SCAN+rVV10": 0.03, "optB88-vdW": -0.13, "RPBE": -0.25}}, "entrance": "PET-MAD pressed the molecule through the layer onto the slab and lifted it off in several ways, and DFT relaxed only the highest point of the lowest one or two, with the height of its centre held and springs that keep its bonds from stretching far, which can raise it. A point whose layer then moved by over 0.8 Å is passed over, so the easiest way in may be lower. It lay 4.7 Å from the slab, and at -0.17 eV against the free molecule in rev-vdW-DF2. So no clear barrier over the gas was seen, but the potential may hide one further in.", "rates": {"about": "By transition-state theory, at kT/h over the highest in free energy of the top and the two sides, with no tunnelling, diffusion or count of equivalent paths. Where two fragments meet, a constant is per site, and is to be multiplied by both coverages. The adsorbate's atoms vibrate harmonically on a rigid slab, with imaginary modes and those under 50 cm⁻¹ raised to that, which understates the entropy of what is loosely bound. They leave out the layer's own vibrations and the entropy of its arrangements.", "°C": [200, 300, 400], "forward": {"rev-vdW-DF2_zero_point_change_to_the_top_eV": 0.02, "rev-vdW-DF2_prefactor_over_the_top_at_300_°C_per_s": "1.6e+10", "log10_rate_constant_per_s": {"rev-vdW-DF2": [-0.6, 1.2, 2.5], "r²SCAN+rVV10": [-0.1, 1.7, 2.9], "optB88-vdW": [-1.1, 0.9, 2.2], "RPBE": [-7.8, -4.7, -2.5], "range": [7.7, 6.4, 5.4], "range_without_RPBE": [1.0, 0.8, 0.7]}}, "backward": {"rev-vdW-DF2_zero_point_change_to_the_top_eV": -0.02, "rev-vdW-DF2_prefactor_over_the_top_at_300_°C_per_s": "1.5e+13", "log10_rate_constant_per_s": {"rev-vdW-DF2": [1.2, 3.3, 4.8], "r²SCAN+rVV10": [0.4, 2.7, 4.3], "optB88-vdW": [1.4, 3.5, 5.0], "RPBE": [1.0, 3.1, 4.7], "range": [1.0, 0.8, 0.7], "range_without_RPBE": [1.0, 0.8, 0.7]}}, "from_the_gas": {"about": "Of an ideal gas that is trapped at every collision, and then either leaves or takes this step, on 15 sites a nm². It assumes a free way to where the path begins, which may be a ready hole in the layer, so the real chance may be orders of magnitude lower.", "collisions_per_site_and_s_at_10_Pa": [9500.0, 8600.0, 8000.0], "log10_chance_per_collision_if_the_way_in_is_free": {"rev-vdW-DF2": [-12.1, -11.1, -10.3], "r²SCAN+rVV10": [-11.2, -10.3, -9.6], "optB88-vdW": [-10.8, -10.0, -9.3], "RPBE": [-27.5, -23.7, -21.0], "range": [16.7, 13.7, 11.7], "range_without_RPBE": [1.3, 1.1, 1.0]}}}, "in_rev-vdW-DF2": {"apart": {"Al(CH3)3*": "it lies clear of the slab", "Al(CH3)2*": "Al to 3 Al and 1 Ti; C to 1 Al; Al to a spectator's N", "CH3*": "C to 1 Al"}, "along_the_path": {"top": {"eV_against_the_top_on_the_structures_mesh": 0.0, "parting_Al1–C6_Å": 2.52, "bonded": "Al to 4 Al and 1 Ti; C to 1 Al (×2)"}, "after": {"eV_against_the_top_on_the_structures_mesh": -0.26, "parting_Al1–C6_Å": 3.15, "bonded": "Al to 4 Al and 1 Ti; C to 1 Al (×2)"}}, "at_the_top": {"bonds_to_the_slab_Å": {"Al1–Ti(s)": [2.66], "Al1–Al(s)": [2.69, 2.73, 2.96, 3.05], "C2–Al(s)": [2.12], "C6–Al(s)": [2.1]}, "own_bonds_Å": {"Al1–C2": 2.42, "Al1–C6": 2.52, "Al1–C10": 1.98}, "bader_charge_e": "not given, as its basins were doubtful", "work_function_eV": {"the_layer_alone": 3.06, "with_it": 3.52}, "wavenumbers_cm-1": "50i 78 84 122 138 152 167 191 215 259 274 304 374 391 505 585 597 610 619 657 704 1166 1186 1207 1365 1394 1400 1404 1409 1421 2905 2919 2928 2953 2980 2993 2998 3002 3015", "to_the_nearest_spectators_Å": ["H7–H(l) 2.15", "H13–H(l) 2.28", "H12–H(l) 2.29"], "structure_Å": "Al1 0.00 0.00 1.24; C2 -1.51 1.66 2.14; H3 -2.57 1.92 2.22; H4 -0.93 2.42 2.69; H5 -1.44 0.74 2.76; C6 -1.39 -1.87 2.18; H7 -1.65 -2.92 2.41; H8 -2.26 -1.28 2.50; H9 -0.56 -1.66 2.88; C10 1.18 0.26 2.80; H11 0.99 -0.42 3.65; H12 2.23 0.15 2.51; H13 1.05 1.28 3.18; Ti(s) 0.14 -0.07 -1.42; Al(s) 1.50 2.09 -0.23; Al(s) -1.26 -2.14 0.10; Al(s) -1.29 2.04 0.06; Al(s) 1.51 -2.22 -0.21; H(l) -3.02 -4.32 1.53; H(l) 3.17 1.81 3.81; H(l) 3.22 -1.49 3.77"}}, "notes": ["On the clean face's lowest proposed path DFT found no saddle, as it only falls towards the products, so there is no top to compare.", "Al(CH3)3* is bound differently on the clean face (Al to 2 Al and 1 Ti; C to 1 Al (×2)), so the two faces' values are of unlike states.", "Past the top further bonds part, to give Al(CH3)* + 2 CH3*, so the path doesn't end at the equation's products.", "In RPBE the reactant lies above the free molecule at this structure, so barriers and rates from that state mean little there."], "doubts": ["Some of these results are doubtful; see the notes after them."], "notes_on_the_results": {"doubts": ["In rev-vdW-DF2 2 of 5 starts of Al(CH3)3* didn't stay as they were. The lowest of those became Al(CH3)* + 2 CH3*, 0.71 eV above the given state, which may be short-lived.", "On PET-MAD 6 of 56 starts of Al(CH3)3* broke up, so it may split where it reaches the slab, as most of those starts put it in a ready hole in the layer. Its state is only the lowest that stayed whole.", "In rev-vdW-DF2 3 of 5 starts of Al(CH3)3* on the clean face didn't stay as they were. The lowest of those became Al(CH3)* + 2 CH3*, 0.27 eV below the given state, which may be short-lived.", "In rev-vdW-DF2 1 of 5 starts of Al(CH3)2* didn't stay as they were. The lowest of those became Al(CH3)* + CH3*, 0.15 eV above the given state, which may be short-lived.", "In rev-vdW-DF2 4 of 6 starts of Al(CH3)2* on the clean face didn't stay as they were. The lowest of those became Al(CH3)* + CH3*, 0.07 eV below the given state, which may be short-lived."]}, "run_times": ["a search for a fragment's layers with the learned potential PET-MAD (174 atoms): 5,195 s on 16 vCPUs (AMD EPYC).", "anneals by molecular dynamics, and relaxations with a learned potential, and not DFT (129 atoms): 114 s on one shared H100.", "relaxations with a learned potential, and not DFT (129 atoms): 2 s on one shared H100.", "rev-vdW-DF2 relaxation of a slab in our DFT code, 5 runs (129 atoms): 82 to 131 s each on 16 vCPUs (AMD EPYC).", "rev-vdW-DF2 single point on a slab in our DFT code, with a search for lower electronic states, 4 runs (129 to 142 atoms): 27 to 338 s each on 16 vCPUs (AMD EPYC, Intel Xeon).", "a search for a fragment's poses with the learned potential PET-MAD (97 atoms): 842 s on 16 vCPUs (AMD EPYC).", "a search for a step's saddles with the learned potential PET-MAD, 2 runs (97 to 142 atoms): 776 to 2,566 s each on 16 vCPUs (AMD EPYC, Intel Xeon).", "a search for a fragment's poses among spectators with the learned potential PET-MAD (142 atoms): 1,401 s on 16 vCPUs (AMD EPYC).", "rev-vdW-DF2 search for a saddle and its ends in our DFT code, with the learned potential PET-MAD choosing the steps (142 atoms): 1,145 s on 16 vCPUs (Intel Xeon).", "r²SCAN+rVV10 single point on a slab in our DFT code, with a search for lower electronic states, 2 runs (129 to 142 atoms): 137 to 140 s each on 16 vCPUs (AMD EPYC).", "optB88-vdW single point on a slab in our DFT code, with a search for lower electronic states, 2 runs (129 to 142 atoms): 68 to 82 s each on 16 vCPUs (Intel Xeon).", "RPBE single point on a slab in our DFT code, with a search for lower electronic states, 2 runs (129 to 142 atoms): 51 to 58 s each on 16 vCPUs (AMD EPYC, Intel Xeon).", "rev-vdW-DF2 force constants of an adsorbate by finite differences in our DFT code, 3 runs (142 atoms): 417 to 513 s each on 16 vCPUs (AMD EPYC, Intel Xeon)."]}